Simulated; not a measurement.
{"formula": "Y2MgCoC", "space_group": "P4/mmm", "property": "magnetic ground state among collinear orders", "method": {"name": "r²SCAN", "program": "dft", "known_error": "On metals of V to Ni other than oxides and halides in our tests, it told rightly whether a magnet has a net moment or is an antiferromagnet in 82 of 96, made strong magnets' net moments 14% too large on average, and gave moments to 13 of 22 that have no magnetic order. Its competing phases and elements may have used any of our builds. Put on one zero, their energies agreed within 0.13 meV per atom in nine of ten, but about one magnetic run in fifty ended in another state."}, "notes": ["The moments are spins alone, and a site's is that within a sphere whose radius is about 0.4 of its atom's shortest bond.", "r²SCAN puts the magnetic metals Cr, Fe and Co too low in energy beside many of their compounds, so one that has been made can seem unstable, most of all where that element is among its competing phases.", "Plain r²SCAN's moments in the antiferromagnetic metals that we tested were about right where the measured ones are large, but 1 to 2 μB too high where those are about 2 μB or less. Plain r²SCAN also gives moments, small or large, to many metals that have no magnetic order."], "caution": "Some of these results are doubtful; see the notes after them.", "values": {"magnetic_order": "antiferromagnetic", "kind_of_order_is_decided_in_this_method": true, "net_moment_μB_per_formula_unit": 0.0, "site_moments_μB": {"Co": [1.18, -1.18]}, "list_of_orders": [{"order": "the ground state's order (spins opposed in all of the Co–Co pairs at 3.67 Å and none at 5.08 Å)", "energy_meV_per_magnetic_atom": -57}, {"order": "spins opposed in all of the Co–Co pairs at 3.67 Å and half at 5.08 Å", "energy_meV_per_magnetic_atom": -36}, {"order": "spins opposed in all of the Co–Co pairs at 3.67 Å and all at 5.08 Å (0.9 μB on Co)", "energy_meV_per_magnetic_atom": -21}, {"order": "spins opposed in half of the Co–Co pairs at 3.67 Å and half at 5.08 Å (0.8 μB on Co)", "energy_meV_per_magnetic_atom": -7.4}, {"order": "parallel spins (0.6 μB on Co)", "energy_meV_per_magnetic_atom": 0}]}, "structure": {"cell": {"a": 5.089, "c": 3.687}, "sites": [["Y", "2e", 0, 0.5, 0.5], ["Mg", "1a", 0, 0, 0], ["Co", "1c", 0.5, 0.5, 0], ["C", "1d", 0.5, 0.5, 0.5]], "relaxed_in": "r²SCAN", "starting_structure": "a calculated one from the Alexandria database"}, "ground_state": {"method": "r²SCAN", "program": "dft", "energy_above_hull_meV_per_atom": 65}, "notes_on_the_results": {"notes": ["By their coarse meshes of k-points, the list's energies can be several meV off.", "Spins are opposed in all of the Co–Co pairs at 3.69 Å and in none at 5.09 Å. The spins form alternating (001) layers, 3.7 Å apart.", "This is the lowest state found from nine collinear starts. The list's distances and energies, per Co, are from rougher runs with fewer k-points, on the structure relaxed from parallel spins. With the two compared states relaxed and with the full k-points, this state lies 57 meV per Co below parallel spins. The list leaves out further states, from +10.0 up."]}}